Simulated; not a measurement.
{"formula": "TlNb2PS10", "space_group": "Pc", "property": "band gap under pressure", "method": {"name": "r²SCAN+rVV10, from cells of slightly less and more volume with the shape and atoms relaxed, at 0 K", "program": "dft", "known_error": "In our tests of r²SCAN on nine mostly stiff crystals without moments, the gap's dE/d ln V was on average 1.0 eV from the measured one and its dE/dP 7 meV per GPa, though a soft crystal's error per GPa can be many times that."}, "notes": ["The slopes leave out spin–orbit coupling, which can change them.", "The remaining notes are on the crystal's structure and ground state.", "The gap in r²SCAN+rVV10 is typically 20 to 30% too narrow, by our tests."], "caution": "The crystal's structure or ground state is in some doubt; see the notes after the results.", "structure": {"cell": {"a": 6.944, "b": 7.347, "c": 13.055, "beta": 106.53}, "sites": [["Tl", "2a", 0, 0.0095, 0], ["Nb", "2a", 0.4167, 0.4352, 0.2424], ["Nb", "2a", 0.4248, 0.4442, 0.9528], ["P", "2a", 0.5773, 0.094, 0.122], ["S", "2a", 0.1552, 0.3632, 0.3316], ["S", "2a", 0.1549, 0.3722, 0.7881], ["S", "2a", 0.1594, 0.45, 0.0582], ["S", "2a", 0.3532, 0.3329, 0.5889], ["S", "2a", 0.373, 0.0908, 0.2097], ["S", "2a", 0.4356, 0.0876, 0.9605], ["S", "2a", 0.6792, 0.3493, 0.4142], ["S", "2a", 0.685, 0.3602, 0.1388], ["S", "2a", 0.6968, 0.3896, 0.8635], ["S", "2a", 0.7867, 0.0939, 0.672]], "relaxed_in": "r²SCAN+rVV10", "starting_structure": "a calculated one from the Materials Project"}, "values": {"gap_slope_with_pressure_meV_per_GPa": -61.9, "gap_slope_with_log_volume_eV": 1.42, "least_direct_gap_slope_with_log_volume_eV": 1.49, "hydrostatic_bulk_modulus_GPa": 22.9}, "ground_state": {"method": "r²SCAN+rVV10", "program": "dft", "energy_above_hull_meV_per_atom": 0, "band_gap_eV": 1.44, "band_gap_with_spin_orbit_eV": 1.39, "magnetic_order": "none"}, "notes_on_the_results": {"notes": ["With 2% less and more volume (steps of 0.02 in ln V), and the shape and atoms relaxed, the pressure changes by +0.50 and −0.42 GPa, which is a bulk modulus of 22.9 GPa. Each 1% of volume changes a by 0.45%, b by 0.46% and c by 0.11%, and the angles too.", "The r²SCAN+rVV10 gap changes by −30 meV when squeezed and by +27 meV when stretched, so dE/d ln V is 1.42 eV and dE/dP is −61.9 meV per GPa.", "The least direct gap changes by −31 meV when squeezed and by +29 meV when stretched, so its dE/d ln V is 1.49 eV and its dE/dP is −65.2 meV per GPa.", "The remaining notes are on the crystal's structure and ground state.", "The crystal's strongest bonds, judged by their lengths, formed layers before its relaxation, and now form a three-dimensional network."]}, "run_times": {"this_property": ["r²SCAN+rVV10 relaxation in a fixed cell, 9 runs (28 atoms, 75 k-points): from 23 s (1 step) to 93 s (6 steps) on 16 vCPUs (AMD EPYC), summing to 9.1 min.", "r²SCAN+rVV10 single point with band energies, 3 runs (28 atoms, bands at 43 k-points): from 21 s (24 k-points) to 23 s (16 k-points) on 16 vCPUs (AMD EPYC), summing to 67 s.", "Together these used 2.7 vCPU-hours."]}}